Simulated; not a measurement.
{"formula": "GaAlO3", "space_group": "R32", "property": "point defect", "of": {"defect": "interstitial Ga"}, "method": {"name": "HSE06 supercell at one k-point, with the atoms relaxed from where r²SCAN left them after a search in PBEsol, and corrected for its size, with r²SCAN's changes of energy in a larger supercell of 190 atoms", "program": "VASP 6.6.1, with our DFT code for the band gap and the permittivities, and pydefect 0.10.1 for the correction", "known_error": "This sort of defect wasn't checked systematically, but donors' levels deeper than 0.1 eV were 0.3 eV from measured ones on average, and anion vacancies' 0.5 eV; those tests had no larger supercell and no relaxation in the hybrid."}, "notes": ["Charges from +3 to +1 were calculated, in a supercell of 80 atoms whose images lie 9.8 Å apart. There, at one mean-value k-point, away from Γ, VASP relaxed 13 defect structures with PBEsol, and then, with r²SCAN, the best at each charge that the defect held. A relaxation stops, often at its first step in the second functional, once it is predicted to gain under 4 meV more in the first or 8 meV in the second, and that gain is counted. One that runs out of steps may have up to 50 meV left. The size correction (after Kumagai and Oba) uses a static permittivity of 10.7 to 14.9 by axis.", "Each charge's spin was chosen in PBEsol, at a k-point that splits degenerate levels, so a higher one may be the true one. Only its likeliest places were calculated, so a lower one may have been missed. Only the nearest neighbours are listed, so longer bonds may be left out.", "The remaining notes are on the crystal's structure and ground state.", "The gap in r²SCAN is typically 20 to 30% too narrow, by our tests."], "caution": "Some of these results are doubtful; see the notes after them.", "structure": {"cell": {"a": 4.876, "c": 13.212}, "sites": [["Ga", "6c", 0, 0, 0.1043], ["Al", "6c", 0, 0, 0.3971], ["O", "9d", 0.3165, 0, 0], ["O", "9e", 0.7055, 0, 0.5]], "relaxed_in": "r²SCAN", "starting_structure": "an ordered model of a disordered alloy, made by putting other elements into a structure from the Materials Project or the Crystallography Open Database and relaxing it with the learned potential PET-OMat"}, "values": {"host_band_gap_eV": 6.03, "stable_charges": null, "transition_levels": [{"charges": "+3/+1", "above_valence_band_eV": 4.44, "below_conduction_band_eV": 1.59}, {"charges": "+1/0", "above_valence_band_eV": null, "below_conduction_band_eV": null}]}, "ground_state": {"method": "r²SCAN", "program": "our DFT code", "energy_above_hull_meV_per_atom": 20, "magnetic_order": "none"}, "notes_on_the_results": {"notes": ["VASP then relaxed the perfect cell and three of the defect's structures in HSE06, on the same lattice. The perfect cell's atoms hardly moved. The valence-band top is the perfect cell's highest level, moved by r²SCAN's step from its k-point to the true top. The gap of 6.03 eV is HSE06's by our DFT code on r²SCAN's structure, plus the 0.01 eV by which relaxing widened it at the cell's k-point.", "The study in r²SCAN has these doubts. No charge more negative than +1 was calculated. The defect may rearrange again to take more carriers, so which of those are stable isn't known. The hybrid started only from its structures, so a level beside a charge of 0 isn't settled here either.", "With r²SCAN, VASP also relaxed the states that are stable or nearly so in a larger supercell, of 190 atoms whose images lie 13.0 Å apart, and corrected them likewise. That changed their energies by +0.04 eV at +3, −0.14 eV at +2 and −0.29 eV at +1. HSE06 wasn't run in that cell, and its energies at those charges are given the same changes. A still larger cell might move a level by up to as much again, either way.", "As the Fermi level rises through the gap, the defect's charge seems to go from +3 to +1, then 0. (+3/+1) lies 4.44 eV above the valence-band top and 1.59 eV below the conduction-band bottom. It takes more than one electron at once (negative U), and there the charge +2 lies 0.27 eV higher. (+1/0) is shallow: no supercell had that charge, and a hydrogen-like model with a calculated band mass of 0.34 free-electron masses binds it by roughly 0.032 eV. No negative state was found to be stable in the gap.", "Counting from the valence-band top, the study from r²SCAN's energies, in HSE06's gap of 6.02 eV on r²SCAN's structure, has (+3/+1) at 4.47 eV; (+1/0) shallow, about 0.032 eV from the conduction-band bottom by a hydrogen-like model. Not all of that study's levels are settled.", "At a charge of +3, it has 6 O at 1.94 Å and 1 Al at 2.36 Å. At a charge of +1, it has 6 O at 2.03 to 2.20 Å, 1 Ga at 2.15 Å and 1 Al at 2.46 Å.", "The defect's own relaxation in HSE06 gained 0.01 eV at +3, 0.02 eV at +2 and 0.02 eV at +1.", "The following capture's numbers are only for information, and aren't settled, since one of its two states isn't counted as stable. At a charge of +1 the defect can capture a hole from the valence-band top, which frees 4.17 eV. The atoms then move, by 1.7 amu^½ Å in mass-weighted distance, and give 1.45 eV to phonons, so the emission peaks at 2.72 eV. Of that relaxation, 0.43 eV is the correction for the cell's size, mostly for the ions' polarisation beyond it. The motion and its forces are only those within the cell. By the forces that set off that motion, the phonons' mean energy is 71 meV, and so the Huang–Rhys factor is 20. That makes the band 0.75 eV wide at half its height in the cold, and 0.80 eV at 300 K. The two states' parabolas cross 1.3 eV up, which is the classical barrier to capture without light. Any error in HSE06's gap passes into these energies. This capture is at the level (+2/+1), 4.17 eV above the valence-band top and 1.87 eV below the conduction-band bottom. That isn't among the levels above, since the state at a charge of +2 misses being stable by 0.27 eV where it comes nearest. In that state, with one unpaired electron and 49% of the atoms' spin on two Ga, it has 6 O at 2.00 to 2.05 Å, 1 Ga at 2.26 Å and 1 Al at 2.44 Å.", "No run was made at a charge of 0, so a deeper state there isn't ruled out. No run was made at a negative charge, since the search stops where PBEsol shows no level of the defect's own for more electrons, so such a state isn't ruled out. No search was made for a distortion that traps its electron on the host's atoms, and one so light is taken to stay free.", "HSE06 often makes so wide a gap too narrow, by a few tenths of an eV or, in the widest, by over 2 eV, so levels may lie further from one edge or both than is given, and one just inside the true gap may be missed."]}, "run_times": {"this_property": ["Our DFT code, r²SCAN single point (10 atoms, 100 k-points): 5 s on 4 vCPUs (AMD EPYC).", "Our DFT code, HSE06 single point with band energies (10 atoms, 4×4×4 k-mesh, bands at 3 k-points): 18 s on 16 vCPUs (AMD EPYC).", "Our DFT code, r²SCAN single point with band energies (10 atoms, 6×6×6 k-mesh, bands at 4 k-points): 8 s on 4 vCPUs (AMD EPYC).", "Our DFT code, r²SCAN DFPT Γ-point phonons, permittivity and Born charges with their ground state (10 atoms, 100 k-points, further k-points of its own for the field's response): 11 s on 16 vCPUs (AMD EPYC).", "pydefect, finite-size charge corrections, 24 runs: 2 to 3 s each on 4 vCPUs (AMD EPYC), summing to 59 s.", "Its runs, timed or not, include those on the perfect crystal, and the semilocal search for the defect's structures."]}}